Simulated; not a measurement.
{"formula": "Co2FeGe", "space_group": "Fm-3m", "property": "lattice thermal conductivity", "of": {"temperature_K": 600}, "method": {"name": "the phonons' Boltzmann equation with three-phonon, four-phonon and isotope scattering but none by electrons or spins, and wave-like tunnelling between branches, on forces from r²SCAN", "program": "The DFT code, phono3py 4.13 and FourPhonon 1.3, with our own scripts for the force constants", "known_error": "In our test on six metals, against the lattice's part in published calculations that have the electrons' scattering, three came within 15% and three were about 2 to 4 times too high, and four carbides and nitrides that we checked for their high values were 4 to 9 times too high."}, "notes": ["The crystal is taken as perfectly ordered, and any mixing of its elements on one kind of site, as in a solid solution, would usually lower the conductivity, and greatly if their masses differ widely.", "The conductivity is a mean over directions, for the perfect lattice as it is at 0 K, whether or not that survives to this temperature.", "The force constants were fitted to the forces in 72 randomly displaced supercells, without the long-range forces of Born charges, which need a gap.", "The forces are those of its ferromagnetic order at 0 K. Heat that the spins carry is left out, and so is their scattering of phonons.", "In r²SCAN the crystal has no gap, or one of under 0.1 eV. Heat that electrons carry, which is most of a good metal's, is left out, and so is their scattering of phonons. In our test, InAs, InSb and black phosphorus, whose calculated gaps are under 0.1 eV, came within 13% of their measured conductivities. Cu, TiC and θ-TaN came within 15% of the lattice's part in published calculations that have that scattering, but W was 4 times as high. Al was about 2 to 3.5 times as high as published even without it.", "The strongest bonds set the cubic forces' share, which says little of a loosely held atom.", "The carriers' medians are weighted by the heat that each mode carries, and that of the free path needn't be the product of the other two. These medians follow whichever modes still carry the heat, so more scattering can raise them.", "Branches are counted from the lowest at each wavevector.", "The phonons' mesh has 3,375 wavevectors, and a listed mode's share of the heat is that of all its equivalent wavevectors together. The modes nearest Γ also stand for the longer waves that the mesh misses, so their shares, and those of the lowest frequencies, depend on the mesh. The four-phonon rates are sampled at random, so the lifetime and share of a mode that is scattered mostly that way can be far off.", "Tunnelling between branches is in the conductivity, and is left out of the shares of the heat and of the medians. Tunnelling isn't calculated again for any figure in grains, with one isotope or without four-phonon scattering.", "The grains' walls are taken to scatter every phonon.", "The heat capacity and the diffusivity too are the vibrations' alone.", "The supercells' electrons are smeared by 0.2 eV, which weakens any anomaly that comes from the Fermi surface.", "Wavevectors q are in the reciprocal axes of the conventional cell.", "The remaining notes are on the crystal's structure and ground state.", "r²SCAN can give a metal moments that are too large, or that the real one lacks, and can choose the wrong order."], "values": {"conductivity_W_per_m_K": 13, "isotopically_pure_conductivity_W_per_m_K": 13, "conductivity_in_100_nm_grains_W_per_m_K": 11, "lattice_thermal_diffusivity_mm2_per_s": 3.7, "isochoric_heat_capacity_MJ_per_m3_K": 3.49, "heat_carriers": {"median_free_path_nm": 9.2, "median_speed_km_per_s": 2.5, "median_lifetime_ps": 3.7, "percent_of_heat_capacity_that_carries_half_the_heat": 9.9}, "frequency_below_which_heat_is_carried_cm-1": {"50%": 160, "90%": 237}, "percent_of_heat_by_frequency_cm-1": {"0 to 25": 2, "25 to 50": 10, "50 to 75": 5, "75 to 100": 7, "100 to 125": 10, "125 to 150": 13, "150 to 175": 10, "175 to 200": 12, "200 to 225": 16, "225 to 250": 11, "over 250": 5}, "percent_of_heat_by_branch": {"1": 20, "2": 14, "3": 20, "4": 7, "5": 7, "6": 9, "7 to 12": 23}, "modes_that_carry_the_most_heat": [{"branch": 3, "at": "q = (2/15, 0, 0)", "equivalent_wavevectors": 6, "frequency_cm-1": 45, "speed_km_per_s": 5.7, "lifetime_ps": 40, "percent_of_heat": 2.8}, {"branch": 3, "at": "q = (1/15, 1/15, 1/15)", "equivalent_wavevectors": 8, "frequency_cm-1": 44, "speed_km_per_s": 6.5, "lifetime_ps": 17, "percent_of_heat": 2.1}, {"branch": 1, "at": "q = (1/15, 1/15, 1/15)", "equivalent_wavevectors": 8, "frequency_cm-1": 21, "speed_km_per_s": 3.2, "lifetime_ps": 40, "percent_of_heat": 1.2}, {"branch": 2, "at": "q = (1/15, 1/15, 1/15)", "equivalent_wavevectors": 8, "frequency_cm-1": 21, "speed_km_per_s": 3.2, "lifetime_ps": 40, "percent_of_heat": 1.2}, {"branch": 3, "at": "q = (1/5, 1/15, 1/15)", "equivalent_wavevectors": 24, "frequency_cm-1": 79, "speed_km_per_s": 5.9, "lifetime_ps": 5.1, "percent_of_heat": 1.2}, {"branch": 3, "at": "q = (1/3, 1/5, 1/15)", "equivalent_wavevectors": 48, "frequency_cm-1": 137, "speed_km_per_s": 5.2, "lifetime_ps": 3.5, "percent_of_heat": 1.2}, {"branch": 1, "at": "q = (2/15, 2/15, 0)", "equivalent_wavevectors": 12, "frequency_cm-1": 31, "speed_km_per_s": 2.7, "lifetime_ps": 39, "percent_of_heat": 1.0}, {"branch": 1, "at": "q = (1/5, 1/15, 1/15)", "equivalent_wavevectors": 24, "frequency_cm-1": 43, "speed_km_per_s": 3.5, "lifetime_ps": 12, "percent_of_heat": 0.9}], "heat_capacity_weighted_anharmonic_linewidth_percent_of_frequency": 1.1, "cubic_forces_at_classical_thermal_displacements_percent_of_harmonic": 21, "four_phonon_percent_of_heat_carrying_phonons_scattering": 26, "tunnelling_percent_of_conductivity": 3}, "structure": {"cell": {"a": 5.703}, "sites": [["Co", "8c", 0.25, 0.25, 0.25], ["Fe", "4a", 0, 0, 0], ["Ge", "4b", 0.5, 0.5, 0.5]], "relaxed_in": "r²SCAN", "starting_structure": "a calculated one from the Materials Project"}, "ground_state": {"method": "r²SCAN", "program": "dft", "energy_above_hull_meV_per_atom": 0, "magnetic_order": "ferromagnetic"}, "notes_on_the_results": {"notes": ["The conductivity would be 60% higher without four-phonon scattering, and 8% lower in the relaxation-time approximation. The rise without four-phonon scattering is more than those collisions' share suggests, partly since it rests on modes with little other scattering, which are sampled coarsely.", "Our own correction for the longest sound waves, which phono3py's mesh samples poorly, gives 4% of the conductivity.", "A separate calculation of its harmonic spectrum, by frozen waves, found no imaginary mode at its own wavevectors."]}, "run_times": {"this_property": ["Drawing of randomly displaced supercells: 1 s on 4 vCPUs (Intel Xeon).", "r²SCAN single point, 76 runs (spin-polarised): from 56 s (16 atoms, 96 k-points) to 12 min (32 atoms, 120 k-points) on 16 vCPUs, summing to 3.0 h.", "phono3py and FourPhonon, phonon Boltzmann transport with three-phonon scattering and randomly sampled four-phonon processes, after a fit of force constants to given forces (4 atoms, 3,375 three-phonon q-points): 86 s on 16 vCPUs (Intel Xeon).", "Together these used 49 vCPU-hours."]}}